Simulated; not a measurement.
{"formula": "Rb2NaZrOF5", "space_group": "I4mm", "property": "orbital make-up of the electronic states", "method": {"name": "r²SCAN, with Löwdin's projections of the states", "program": "our DFT code", "known_error": "In our tests on 61 crystals, our DFT code and VASP agreed within 0.05 eV on a centre and 1 point on a share nine times in ten, but another choice of orbitals often changes a share by 10 to 60% of itself, and typically moves a centre by 0.1 eV, or by 0.3 for an early metal's d and 0.7 for a metal's p."}, "notes": ["Our DFT code projects the states on free atoms' orbitals, made orthogonal by Löwdin's method, and our own script averages over energy, so counts and shares are approximate.", "A shell's centre is the mean energy of the middle 80% of its filled states, over all its element's atoms, and its marks are the means around their 10% and 90% points. Its count includes its share of the bonds, so a formally empty shell has one too.", "What a shell has below the lowest energy that is counted, as in the 2s bands of N, O and F, is left out, so its count can be short.", "Energies are from the valence-band top, and states are counted down to −12 eV, or −17 for Rb 4p. A shell may have gaps between its marks, so its centre is a mean and needn't be a level. Weight in a distant band can pull a mark far out, and the centre too.", "The shares of the highest filled and the lowest empty state are means over any states that are degenerate with them. Those within 0.3 eV can differ, since a flatter band nearby can outweigh that state.", "The rest of the states lies in shells that aren't named, such as most elements' outer s, or in no orbital, as between the atoms. Most metals' empty p shells aren't projected on, so their neighbours' counts and shares take in part of that weight.", "These states are calculated without spin–orbit coupling, which would split Rb 4p.", "The remaining notes are on the crystal's structure and ground state.", "The gap of a halide in r²SCAN is typically 25 to 35% too narrow, by our tests."], "structure": {"cell": {"a": 6.135, "c": 8.763}, "sites": [["Rb", "4b", 0, 0.5, 0], ["Na", "2a", 0, 0, 0.2393], ["Zr", "2a", 0, 0, 0.7622], ["O", "2a", 0, 0, 0.9738], ["F", "2a", 0, 0, 0.5087], ["F", "8c", 0.2372, 0.2372, 0.7382]], "relaxed_in": "r²SCAN", "starting_structure": "a calculated one from the Alexandria database"}, "values": {"filled_shells": {"Rb 4p": {"electrons_per_atom": 6.0, "centre_eV": -8.52, "lower_mark_eV": -8.7, "upper_mark_eV": -8.4}, "Zr 4d": {"electrons_per_atom": 1.7, "centre_eV": -2.79, "lower_mark_eV": -4.5, "upper_mark_eV": -0.1}, "O 2p": {"electrons_per_atom": 4.9, "centre_eV": -0.2, "lower_mark_eV": -0.8, "upper_mark_eV": -0.1}, "F 2p": {"electrons_per_atom": 5.7, "centre_eV": -3.02, "lower_mark_eV": -4.1, "upper_mark_eV": -2.0}}, "shares_within_0.3_eV_of_the_valence_band_top_percent": {"O 2p": 78, "F 2p": 9, "Zr 4d": 8, "the rest": 4}, "shares_within_0.3_eV_of_the_conduction_band_bottom_percent": {"Zr 4d": 84, "F 2p": 12, "the rest": 3}, "shares_of_the_highest_filled_state_percent": {"O 2p": 79, "Zr 4d": 10, "F 2p": 8, "the rest": 2}, "shares_of_the_lowest_empty_state_percent": {"Zr 4d": 82, "F 2p": 12, "the rest": 6}}, "ground_state": {"method": "r²SCAN", "program": "our DFT code", "energy_above_hull_meV_per_atom": 11, "magnetic_order": "none"}, "notes_on_the_results": {"notes": ["The highest energy at which Rb 4p holds most of the states is −8.33 eV, and the next band begins 3.75 eV above that."]}, "run_times": {"this_property": ["Our DFT code, r²SCAN single point with density of states (10 atoms, 6×6×6 k-mesh, 13×13×13 k-mesh for the density of states): 11 s on 16 vCPUs (AMD EPYC)."]}}